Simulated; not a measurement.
{"formula": "Pb2UO5", "space_group": "C2/c", "property": "effective masses", "method": {"name": "r²SCAN without spin–orbit coupling or phonons, as the bare bands' conductivity masses, averaged over each edge's carriers at 300 K", "program": "The DFT code and BoltzTraP2 26.3.1"}, "notes": ["A carrier's mass is the harmonic mean over directions.", "The distance to the next band is the least at one k-point, among the states within 0.1 eV of the edge.", "A density-of-states mass gives the effective density of states at 300 K, and can lie under the conductivity mass where a band isn't parabolic.", "Values are capped at 50 mₑ. A heavier mass is only rough, and the interpolation's noise can make it far too light.", "In reality an actinide's 5f bands are much changed by spin–orbit coupling and by correlation, which are left out, so the figures for any edge that is made of them are only a rough guide.", "Coordinates of k are in the reciprocal axes of the conventional cell.", "The remaining notes are on the crystal's structure and ground state.", "Where empty 5f levels set the gap, that in r²SCAN can be far narrower than a hybrid functional's, and we haven't tested it against measurement.", "With spin–orbit coupling a gap in r²SCAN is usually too narrow, so it needn't be nearer the real one than the gap without."], "caution": "Some of these results are doubtful; see the notes after them.", "structure": {"cell": {"a": 11.594, "b": 5.912, "c": 8.445, "beta": 112.44}, "sites": [["Pb", "8f", 0.1727, 0.4909, 0.3303], ["U", "4a", 0, 0, 0], ["O", "4e", 0, 0.0611, 0.25], ["O", "8f", 0.1403, 0.2279, 0.0526], ["O", "8f", 0.1448, 0.2375, 0.5968]], "relaxed_in": "r²SCAN", "starting_structure": "a calculated one from the Alexandria database"}, "values": {"electron_mass_mₑ": 35, "electron_masses_by_direction_mₑ": {"along c": 14, "along b": "over 50", "normal to the bc plane": "over 50"}, "electron_density_of_states_mass_mₑ": 22, "effective_density_of_conduction_states_at_300_K_per_cm3": 2.6e+21, "conduction_bottom_at": "near k = (0.59, 0, 0.04)", "distance_to_the_next_conduction_band_eV": 0.0, "hole_mass_mₑ": 2.2, "hole_masses_by_direction_mₑ": {"at 7° from the normal to the bc plane": 1.4, "at 7° from c": 3.1, "along b": 3.1}, "hole_density_of_states_mass_mₑ": 3.4, "effective_density_of_valence_states_at_300_K_per_cm3": 1.6e+20, "valence_top_at": "near k = (0.2, 0, 0.4)", "distance_to_the_next_valence_band_eV": 0.0}, "ground_state": {"method": "r²SCAN", "program": "dft", "energy_above_hull_meV_per_atom": 17, "magnetic_order": "none"}, "notes_on_the_results": {"notes": ["Electrons, whose edge lies at a point near k = (0.59, 0, 0.04): 14.2 mₑ along c, 130 along b and 150 normal to the bc plane, with a harmonic mean of 35.3. Their density-of-states mass, with all bands and valleys, is 22.2 mₑ. At the edge's own wavevector, the next band lies 0.10 eV higher. Among the states within 0.1 eV of the edge, that vertical distance falls to zero.", "The remaining notes are on the crystal's structure and ground state.", "The crystal's relaxation moved far from the starting structure.", "Started from a learned potential's guess instead, DFT relaxes the crystal into another form, with space group C2/c and 17.11 Å³ per atom, which is 5 meV per atom lower."], "on_the_method": {"known_error": "We have no test on bands as narrow as its electrons', whose masses depend strongly on the functional, and whose real carriers often hop as small polarons."}}, "run_times": {"this_property": ["r²SCAN single point with band energies, 5 runs (16 atoms, 45 k-points): from 10 s (bands at 320 k-points) to 17 s (bands at 260 k-points) on 16 vCPUs, summing to 70 s.", "r²SCAN single point with band energies, 2 runs (16 atoms, 45 k-points): 11 s (bands at 2 k-points) and 18 s (bands at 26 k-points) on 4 vCPUs (Intel Xeon).", "BoltzTraP2, band interpolation and Boltzmann transport (16 atoms, 7 bands, 600 irreducible k-points): 21 s on 4 vCPUs (AMD EPYC).", "Together these used 22 vCPU-minutes."]}}